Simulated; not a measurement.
{"formula": "CaSn5", "space_group": "Immm", "property": "electric field gradients and quadrupole couplings", "method": {"name": "r²SCAN", "program": "dft", "known_error": "In our tests on 74 crystals, 83 quadrupole couplings of various elements lay typically 10% from the measured ones, and within 25% four times in five, though small ones can be far off."}, "notes": ["The gradients are for atoms at rest. Vzz is the tensor's principal value of largest size. A coupling is the size of eQVzz/h, for the isotope's tabulated quadrupole moment Q (Stone, IAEA, INDC(NDS)-0833, 2021). A site's number counts its element's sites in the structure's order.", "Spin–orbit coupling is left out, which can move the gradients at and beside Sn. In our tests it moved some heavy elements' by next to nothing, and Bi's in Bi₂Se₃ by over half.", "The remaining notes are on the crystal's structure and ground state.", "r²SCAN puts grey tin, the reference for Sn, about 0.1 eV per atom too far below white tin, the metal (against the real difference in Mehl et al., arXiv:2010.07168). So a metal's formation energy can be about 0.1 eV too high for each Sn atom, as our fit to measured intermetallics also finds, with a wide scatter. That changes its energy above the hull only where elemental Sn is a competing phase."], "caution": "Some of these results are doubtful; see the notes after them.", "structure": {"cell": {"a": 4.472, "b": 6.825, "c": 11.052}, "sites": [["Ca", "2a", 0, 0, 0], ["Sn", "2d", 0.5, 0, 0.5], ["Sn", "8l", 0, 0.219, 0.3387]], "relaxed_in": "r²SCAN", "starting_structure": "a calculated one from the Alexandria database"}, "values": {"sites": {"Ca": {"Vzz_1e21_V_per_m2": 1.3, "asymmetry": 0.71, "Vzz_axis": "along c", "isotope": "43Ca", "quadrupole_coupling_size_MHz": 1.28, "highest_NQR_line_MHz": 0.259}, "Sn1": {"Vzz_1e21_V_per_m2": -14.5, "asymmetry": 0.31}, "Sn2": {"Vzz_1e21_V_per_m2": 8.15, "asymmetry": 0.33}}}, "ground_state": {"method": "r²SCAN", "program": "dft", "energy_above_hull_meV_per_atom": 98, "magnetic_order": "none"}, "notes_on_the_results": {"notes": ["At Sn1 and Sn2, a coarser mesh of k-points may change the gradient by up to a quarter, or by 0.04 × 10²¹ V/m² where it is small."]}, "run_times": {"this_property": ["r²SCAN single point with electric field gradients (6 atoms, 2,304 k-points): 7 s on 16 vCPUs (AMD EPYC).", "r²SCAN single point with electric field gradients (6 atoms, 1,080 k-points): 34 s on 4 vCPUs (Intel Xeon).", "Together these used 4.1 vCPU-minutes."]}}